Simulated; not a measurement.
{"formula": "PtSO4", "space_group": "P4_2/m", "property": "Bader charges", "method": {"name": "r²SCAN, with Bader's analysis of the density", "program": "our DFT code", "known_error": "In our tests on over 100 crystals, our DFT code's and VASP's mean charges of an element differed by 0.01 e in the median, and by about 0.3 e at most, in perchlorates, where our DFT code's match a calculation with all the electrons."}, "notes": ["A Bader charge is not an oxidation state: in a salt it's usually smaller, and in an alloy it also counts how the atoms share the space.", "Our own script averages the atoms' charges, and gives any maximum of the density on a bond between two like atoms of a non-metal or metalloid to those atoms.", "The values leave out spin–orbit coupling.", "The remaining notes are on the crystal's structure and ground state.", "In our tests on compounds of Rh, Ir, Pd, Pt or Au with oxygen or a halogen, the gap in r²SCAN was typically 30 to 50% narrower than HSE06's, which may itself be too wide.", "With spin–orbit coupling a gap in r²SCAN is usually too narrow, so it needn't be nearer the real one than the gap without."], "values": {"mean_charges_e": {"Pt": 1.04, "S": 4.03, "O": -1.27}, "mean_basin_volumes_Å3": {"Pt": 22.4, "S": 3.5, "O": 14.1}}, "structure": {"cell": {"a": 4.321, "c": 8.829}, "sites": [["Pt", "2c", 0, 0.5, 0], ["S", "2e", 0, 0, 0.25], ["O", "8k", 0.1874, 0.2173, 0.1571]], "relaxed_in": "r²SCAN", "starting_structure": "a calculated one from the Open Quantum Materials Database"}, "ground_state": {"method": "r²SCAN", "program": "our DFT code", "energy_above_hull_meV_per_atom": 0, "magnetic_order": "none"}, "notes_on_the_results": {"notes": ["The remaining notes are on the crystal's structure and ground state.", "An estimate puts this formula's other structure higher. It rests on a stored DFT result in our DFT code's r²SCAN+rVV10, shifted by a fit to the scale of our DFT code's r²SCAN. Only the shift depends on a structure that a learned potential relaxed."]}, "run_times": {"this_property": ["Our DFT code, r²SCAN single point with Bader charges (12 atoms, 216 k-points): 18 s on 4 vCPUs (AMD EPYC)."]}}